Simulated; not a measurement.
{"formula": "ZrNi2Rh", "space_group": "P4/mmm", "property": "relaxed structure and formation energy", "method": {"name": "r²SCAN", "program": "dft", "known_error": "On magnetic metals in our tests, it missed measured formation enthalpies by 0.08 eV per atom and volumes by 2% on average. Its competing phases and elements may have used any of our builds. Put on one zero, their energies agreed within 0.13 meV per atom in nine of ten, but about one magnetic run in fifty ended in another state."}, "notes": ["A learned potential took the relaxation's first steps, and DFT finished it. No distortion of lower symmetry was looked for, except any that an order of spins or orbitals brings, so the crystal may be unstable against one.", "The hull is built from a list of measured and predicted phases of these elements, in the same method. Most of those were relaxed by a learned potential and then loosely by DFT, which in a few left the potential's cell as it was.", "In our tests the cohesive energies of 22 transition metals missed by 0.4 eV per atom on average, and a compound carries its elements' errors in proportion.", "The states at the Fermi level are averaged over about 0.1 eV.", "The formation energy is relative to ω-Zr (lower in r²SCAN than its usual form), ferromagnetic fcc Ni and fcc Rh.", "Our list of phases has no other structure of this formula, so none was compared."], "caution": "Some of these results are doubtful; see the notes after them.", "values": {"formation_energy_eV_per_atom": -0.55, "energy_above_hull_meV_per_atom": 0, "cohesive_energy_eV_per_atom": 5.66, "band_gap_eV": 0.0, "states_at_fermi_level_per_eV_per_atom": 0.64, "unenhanced_sommerfeld_coefficient_mJ_per_K2_per_mol_of_atoms": 1.5, "density_g_per_cm3": 9.45, "volume_Å3_per_atom": 13.69, "magnetic_order": "ferromagnetic", "kind_of_order_is_decided_in_this_method": true, "net_moment_μB_per_formula_unit": 0.62, "dimensions_of_bonding": 3, "is_polar": false, "nearest_neighbours_Å": {"Ni–Ni": 2.67, "Zr–Rh": 2.67}, "neighbours": {"Zr": "4 Rh at 2.67 Å and 8 Ni at 2.69 Å [cuboctahedron]", "Ni": "4 Ni at 2.67 Å, 4 Zr at 2.69 Å and 4 Rh at 2.69 Å [cuboctahedron]", "Rh": "4 Zr at 2.67 Å and 8 Ni at 2.69 Å [cuboctahedron]"}, "shortest_distances_of_other_pairs_Å": {"Zr–Zr": 3.77, "Rh–Rh": 3.77}, "lowest_mixture_of_other_formulas": [{"formula": "ZrNi3", "space_group": "P6_3/mmc", "share_of_atoms": 0.5, "formation_energy_eV_per_atom": -0.441, "structure_is_from": "the Materials Project"}, {"formula": "ZrNiRh2", "space_group": "P4/mmm", "share_of_atoms": 0.5, "formation_energy_eV_per_atom": -0.646, "structure_is_by_analogy": true}], "energy_above_that_mixture_meV_per_atom": -7}, "structure": {"cell": {"a": 3.771, "c": 3.851}, "sites": [["Zr", "1a", 0, 0, 0], ["Ni", "2e", 0, 0.5, 0.5], ["Rh", "1c", 0.5, 0.5, 0]], "relaxed_in": "r²SCAN", "before_relaxation": {"source": "a calculated one from the Alexandria database", "space_group": "P4/mmm", "cell": {"a": 3.823, "c": 3.868}, "sites": [["Zr", "1a", 0, 0, 0], ["Ni", "2e", 0, 0.5, 0.5], ["Rh", "1c", 0.5, 0.5, 0]]}}, "notes_on_the_results": {"notes": ["The relaxed crystal is itself among the listed phases, one from Alexandria.", "DFT often gives a metal weak moments that the real one lacks, so this one's may not be real."]}, "run_times": {"relaxation_and_ground_state": ["The learned potential PET-OMat, first guess at the structure, which DFT may not use (4 atoms): 7 s on 4 vCPUs (Intel Xeon).", "r²SCAN single point, 7 runs: from 5 s (4 atoms, 150 k-points, spin-polarised) to 24 s (8 atoms, 384 k-points, spin-polarised, light settings) on 4 vCPUs (AMD EPYC), summing to 71 s.", "r²SCAN single point (8 atoms, 432 k-points, spin-polarised, light settings): 13 s on 16 vCPUs (AMD EPYC).", "r²SCAN relaxation, 2 runs (4 atoms, 686 k-points): 11 s (6 steps) and 15 s (spin-polarised, 5 steps) on 4 vCPUs (AMD EPYC).", "r²SCAN relaxation, 2 runs (4 atoms, 5 steps): 12 s (3,920 k-points) and 14 s (3,718 k-points, spin-polarised) on 16 vCPUs (AMD EPYC).", "r²SCAN single point, 2 runs (8 atoms, 384 k-points, spin-polarised, light settings): 45 to 85 s each on 4 vCPUs (AMD EPYC).", "r²SCAN single point (8 atoms, 384 k-points, spin-polarised, light settings): 48 s on 16 vCPUs (AMD EPYC).", "r²SCAN single point with band energies (4 atoms, 3,718 k-points, bands at 343 k-points, spin-polarised): 14 s on 16 vCPUs (AMD EPYC).", "Together these used 43 vCPU-minutes."]}}